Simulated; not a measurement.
{"formula": "Ni3CrSe2S2", "space_group": "Cmm2", "property": "electric field gradients and quadrupole couplings", "method": {"name": "r²SCAN", "program": "our DFT code", "known_error": "In our tests on 74 crystals, none a known magnet or with a U, 83 quadrupole couplings lay typically 10% from the measured ones, but small ones can be far off, and in four salts with nearly degenerate d orbitals Fe's Mössbauer splittings were mostly 1.6 to 3 times too large."}, "notes": ["The gradients are for atoms at rest. Vzz is the tensor's principal value of largest size. A coupling is the size of eQVzz/h, for the isotope's tabulated quadrupole moment Q (Stone, IAEA, INDC(NDS)-0833, 2021). A site's number counts its element's sites in the structure's order.", "The gradients are those of the magnetic state, whose order, uneven filling of the orbitals or slight distortion can give a site a gradient or an asymmetry that the structure's symmetry forbids. Where it makes a site's atoms differ, the largest is given. An NQR line leaves out the hyperfine field of that order, which would split it.", "The remaining notes are on the crystal's structure and ground state.", "Without a U, r²SCAN can turn an insulating sulfide or selenide with moments into a metal, as r²SCAN did GaV₄S₈ in our tests, though most such metals had no gap in HSE06 either.", "r²SCAN can give a metal moments that are too large, or that the real one lacks, and can choose the wrong order."], "caution": "Some of these results are doubtful; see the notes after them.", "structure": {"cell": {"a": 7.531, "b": 7.418, "c": 5.278}, "sites": [["Ni", "2a", 0, 0, 0], ["Ni", "4c", 0.25, 0.25, 0.475], ["Cr", "2a", 0, 0, 0.4933], ["Se", "4e", 0, 0.2549, 0.7401], ["S", "4d", 0.2321, 0, 0.254]], "relaxed_in": "r²SCAN", "starting_structure": "a calculated one from the Open Quantum Materials Database"}, "values": {"sites": {"Ni1": {"Vzz_1e21_V_per_m2": -1.54, "asymmetry": 0.37, "isotope": "61Ni", "quadrupole_coupling_size_MHz": 6.03, "highest_NQR_line_MHz": 3.08}, "Ni2": {"Vzz_1e21_V_per_m2": 0.57, "asymmetry": 0.14, "isotope": "61Ni", "quadrupole_coupling_size_MHz": 2.25, "highest_NQR_line_MHz": 1.13}, "Cr": {"Vzz_1e21_V_per_m2": 0.25, "asymmetry": 0.01, "isotope": "53Cr", "quadrupole_coupling_size_MHz": 0.908, "highest_NQR_line_MHz": 0.454}, "Se": {"Vzz_1e21_V_per_m2": -5.46, "asymmetry": 0.09}, "S": {"Vzz_1e21_V_per_m2": -3.22, "asymmetry": 0.09, "Vzz_axis": "towards a neighbouring Cr", "isotope": "33S", "quadrupole_coupling_size_MHz": 5.41, "highest_NQR_line_MHz": 2.71}}}, "ground_state": {"method": "r²SCAN", "program": "our DFT code", "energy_above_hull_meV_per_atom": 83, "magnetic_order": "ferrimagnetic", "kind_of_order_is_decided_in_this_method": false}, "notes_on_the_results": {"notes": ["Among the atoms of S, Vzz lies along 2 different directions.", "By Löwdin's projections, S's p orbital along the axis of Vzz holds 1.53 electrons, and the two across it 1.51 each on average. These counts move charge from anions to cations, so they compare only between sites with like neighbours, and to about 0.03 electron. In our tests an imbalance of under 0.2 electron followed the gradient poorly.", "The gradient at Ni1 and Ni2 is less sure than the known error says. In our repeats of gradients over 0.3 × 10²¹ V/m² that passed our other checks, our DFT code's and VASP's sizes differed by over a quarter at 17 of 48 sites of Ni and 12 of 44 of Ir, against 4% of all others.", "At Ni1, Ni2, Cr and Se, a coarser mesh of k-points may change the gradient by up to a quarter, or by 0.04 × 10²¹ V/m² where it is small.", "The remaining notes are on the crystal's structure and ground state.", "The magnetic order is undecided, since the lowest states are too close to rank with confidence."]}, "run_times": {"this_property": ["Our DFT code, r²SCAN single point with electric field gradients, 2 runs (8 atoms, spin-polarised): 2.4 min (1,296 k-points) and 3.6 min (2,662 k-points) on 16 vCPUs (AMD EPYC).", "Our DFT code, r²SCAN single point (8 atoms, 600 k-points, spin-polarised): 66 s on 16 vCPUs (AMD EPYC).", "Together these used 1.9 vCPU-hours."]}}